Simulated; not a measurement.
{"formula": "MgIn2", "space_group": "Cmcm", "property": "optical response and colour of a metal", "method": {"name": "r²SCAN", "program": "dft", "known_error": "In our tests on 21 metals, its reflectance near 633 nm missed the measured one by 4 percentage points in the median, but by 19 to 28 in copper, TiN and AuAl₂, and in an earlier test by 38 in VN."}, "notes": ["The spectrum is that of independent particles, without local fields or spin–orbit coupling. The free electrons' damping isn't calculated, but taken as 0.1 eV. The transitions between bands are smeared by 0.1 eV, and their lifetimes, which would smooth peaks and dips, are left out.", "A reflectance is a flat surface's at normal incidence, and the colour is that of its mirror reflection in daylight. They and ε are means over polarisations. The film is free-standing and has that mean ε, and the sunlight is AM1.5G. The sphere is far smaller than the wavelength, and a value for a range is a mean over photon energy.", "The lowest plasmon is taken as the first energy at which ε₁ rises through zero with an ε₂ under 2, or under 5 if that zero is sharp. The strongest peak of energy loss can lie far higher. Over 8 eV ε₁ often grazes zero, so the plasmon can be many eV wide, and another zero could have counted. Its energy hasn't been tested against measurement."], "caution": "The crystal's structure or ground state is in some doubt; see the notes after the results.", "structure": {"cell": {"a": 9.39, "b": 5.571, "c": 5.606}, "sites": [["Mg", "4c", 0, 0.2289, 0.25], ["In", "8g", 0.1677, 0.7313, 0.25]], "relaxed_in": "r²SCAN", "starting_structure": "a calculated one from the Materials Project"}, "values": {"unscreened_plasma_energy_of_free_electrons_eV": 8.78, "least_unscreened_plasma_energy_over_polarisations_eV": 8.3, "polarisation_of_plasmon_and_onset": "none, as they are those of the mean ε", "lowest_plasmon_eV": 11.23, "interband_onset_eV": null, "reflectance_percent": {"450 nm": 90, "550 nm": 90, "633 nm": 90, "650 nm": 90}, "permittivity_at_633_nm": {"ε1": -41, "ε2": 16}, "interband_ε2": {"0.5 eV": 84, "0.75 eV": 76, "1 eV": 72, "1.25 eV": 61, "1.5 eV": 36, "2 eV": 14, "3 eV": 3.6, "5 eV": 0.86}, "plasmonic_quality_−ε1/ε2_at_633_nm": 2.6, "colour_CIELAB": {"L*": 96, "a*": 0, "b*": 0, "C*": 0}, "sunlight_absorbed_by_an_opaque_piece_percent": 11, "daylight_through_a_10_nm_film_percent": 15, "width_of_hyperbolic_range_eV": 0.0, "absorption_of_a_small_sphere_in_water_um2_per_um3": {"400 to 700 nm": 3.6, "700 to 1350 nm": 1.1}, "mean_interband_ε2_from_800_to_2500_nm": 64}, "ground_state": {"method": "r²SCAN", "program": "dft", "energy_above_hull_meV_per_atom": 55, "magnetic_order": "none"}, "notes_on_the_results": {"notes": ["The free electrons' plasma energy is 8.78 eV (8.3 along a, 9.0 along b and 9.0 along c). With the transitions between bands, the lowest plasmon lies at 11.23 eV, where the mean ε₁ rises through zero and ε₂, with the free electrons' part, is 0.11.", "The mean ε₂ of the transitions between bands is already over 1 at 0.3 eV, the lowest energy that is looked at, so no onset is given. But it falls under 1 higher up. Counting only energies below 5 eV, it stays there longest from 4.76 eV, and that stretch lasts up to 20 eV, as far as is looked. A clear window, in which it stays under 1 just above the plasmon, is looked for only where the plasmon lies under 5 eV.", "At 633 nm, depending on the polarisation, it reflects 92% along a, 89% along b and 89% along c, a contrast of 3 points.", "The absorption of a small sphere of it in water has no strong, clear peak between 0.5 and 5 eV, but rises to 116 μm² per μm³ by 5 eV. The sphere's plasmon needs ε₁ near −3.5 and a small ε₂.", "The remaining notes are on the crystal's structure and ground state.", "Another structure of this formula, one built by analogy with a form of MgAl₂, in space group I4_1/amd, lies 36 meV per atom below the crystal."]}, "run_times": {"this_property": ["r²SCAN single point with independent-particle optics (6 atoms, 384 k-points, 96-point k-mesh for the optics, 80 bands, k·p interpolation between the k-points): 1.7 min on 4 vCPUs (Intel Xeon)."]}}